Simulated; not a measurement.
{"formula": "BaSr2RuO6", "space_group": "P2_1/c", "property": "plasma frequency and Fermi velocity", "method": {"name": "r²SCAN", "program": "The DFT code and BoltzTraP2 26.3.1", "known_error": "In our tests on 28 metals, its plasma frequencies missed the measured ones by 13% in the median and were mostly too high, most of all in the magnets Fe and FeSn, at 1.7 and 2.6 times the measured."}, "notes": ["BoltzTraP2 interpolated the bands from 510 irreducible k-points. The sums over the Fermi surface are at 300 K, without spin–orbit coupling. The plasma frequency is Drude's, unscreened. All electrons are taken to have one mean free path λ, which isn't calculated. Correlations that make electrons heavier are left out.", "These are the figures of the magnetic order that is given, and can change much with that order.", "The remaining notes are on the crystal's structure and ground state.", "Without a U, r²SCAN can turn an insulating oxide or halide with moments into a metal.", "r²SCAN can give a metal moments that are too large, or that the real one lacks, and can choose the wrong order."], "caution": "The crystal's structure or ground state is in some doubt; see the notes after the results.", "values": {"plasma_frequency_eV": 0.36, "rms_fermi_velocity_1e5_m_per_s": 0.55, "resistivity_times_mean_free_path_1e-16_ohm_m2": 226, "lowest_plasma_frequency_eV": 0.35, "highest_plasma_frequency_eV": 0.38, "resistivity_times_mean_free_path_along_best_axis_1e-16_ohm_m2": 209, "resistivity_times_mean_free_path_along_worst_axis_1e-16_ohm_m2": 245, "spin_polarisation_of_current_percent": 100}, "structure": {"cell": {"a": 5.837, "b": 6.291, "c": 10.181, "beta": 124.09}, "sites": [["Ba", "2a", 0, 0, 0], ["Sr", "4e", 0.2188, 0.0517, 0.7346], ["Ru", "2d", 0.5, 0, 0.5], ["O", "4e", 0.1851, 0.1616, 0.4607], ["O", "4e", 0.2669, 0.7488, 0.9145], ["O", "4e", 0.4078, 0.075, 0.293]], "relaxed_in": "r²SCAN", "starting_structure": "a calculated one from the Alexandria database"}, "ground_state": {"method": "r²SCAN", "program": "dft", "energy_above_hull_meV_per_atom": 97, "magnetic_order": "ferromagnetic", "kind_of_order_is_decided_in_this_method": false}, "notes_on_the_results": {"notes": ["The plasma frequency is 0.38 eV at 2° from a and 0.35 across that direction, with a root mean square of 0.36.", "The resistivity times λ is 209 × 10⁻¹⁶ Ω m² at 5° from a, 228 along b and 245 at 5° from the normal to the ab plane, with a harmonic mean of 226.", "The mean plasma frequency is 0.36 eV for the majority spin and 0.00 eV for the minority spin, which add in squares. In these sums the two spins have 0.25 and 0.00 states per eV and atom. With one relaxation time, the current's spin polarisation is 100%, in favour of the majority spin.", "The remaining notes are on the crystal's structure and ground state.", "The magnetic order is undecided, since the lowest states are too close to rank with confidence.", "The ground state leaves out spin–orbit coupling, which is strong on Ru, and can change or remove the moments, and with them the order and any gap."]}, "run_times": {"this_property": ["r²SCAN single point with band energies, 5 runs (20 atoms, 384 k-points, spin-polarised): from 61 s (bands at 194 k-points) to 1.9 min (bands at 320 k-points) on 16 vCPUs (AMD EPYC), summing to 7.2 min.", "BoltzTraP2, band interpolation and Boltzmann transport, 3 runs (20 atoms, 6 bands): from 3 s (77 irreducible k-points) to 4 s (510 irreducible k-points) on 4 vCPUs (AMD EPYC), summing to 11 s.", "Together these used 1.9 vCPU-hours."]}}